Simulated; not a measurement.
{"formula": "Mg4Rh5Ge", "space_group": "P4/mmm", "property": "orbital make-up of the electronic states", "method": {"name": "r²SCAN, with Löwdin's projections of the states", "program": "our DFT code", "known_error": "In our tests on 61 crystals, our DFT code and VASP agreed within 0.05 eV on a centre and 1 point on a share nine times in ten, but another choice of orbitals often changes a share by 10 to 60% of itself, and typically moves a centre by 0.1 eV, or by 0.3 for an early metal's d and 0.7 for a metal's p."}, "notes": ["Our DFT code projects the states on free atoms' orbitals, made orthogonal by Löwdin's method, and our own script averages over energy, so counts and shares are approximate.", "A shell's centre is the mean energy of the middle 80% of its filled states, over all its element's atoms, and its marks are the means around their 10% and 90% points. Its count includes its share of the bonds, so a formally empty shell has one too.", "Energies are from the Fermi level, and states are counted down to −12 eV, or −17 for Ge 4s and Ge 4p. A shell may have gaps between its marks, so its centre is a mean and needn't be a level. Weight in a distant band can pull a mark far out, and the centre too.", "Densities of states are of both spins, and are converged to about 5%, except beside narrow peaks and in dips. Those at the Fermi level are averaged over about 0.1 eV, so beside a steep edge they take in its tail.", "The rest of the states lies in shells that aren't named, such as most elements' outer s, or in no orbital, as between the atoms. Most metals' empty p shells aren't projected on, so their neighbours' counts and shares take in part of that weight."], "structure": {"cell": {"a": 3.06, "c": 15.49}, "sites": [["Mg", "2g", 0, 0, 0.1002], ["Mg", "2g", 0, 0, 0.2986], ["Rh", "1c", 0.5, 0.5, 0], ["Rh", "2h", 0.5, 0.5, 0.2009], ["Rh", "2h", 0.5, 0.5, 0.4099], ["Ge", "1b", 0, 0, 0.5]], "relaxed_in": "r²SCAN", "starting_structure": "a calculated one from the Alexandria database"}, "values": {"filled_shells": {"Rh 4d": {"electrons_per_atom": 8.7, "centre_eV": -2.16, "lower_mark_eV": -4.1, "upper_mark_eV": -0.7}, "Ge 4s": {"electrons_per_atom": 1.3, "centre_eV": -10.09, "lower_mark_eV": -11.8, "upper_mark_eV": -5.5}, "Ge 4p": {"electrons_per_atom": 2.7, "centre_eV": -4.74, "lower_mark_eV": -7.7, "upper_mark_eV": -1.5}}, "states_at_the_fermi_level_per_eV_per_atom": 0.33, "mean_states_per_eV_per_atom_in_ranges_from_the_fermi_level": {"−1.5 to 0 eV": 1.1, "−0.3 to 0 eV": 0.4, "0 to 0.3 eV": 0.34, "0 to 1.5 eV": 0.33}, "shares_at_the_fermi_level_percent": {"Rh 4d": 66, "Ge 4p": 4, "the rest": 29}, "states_at_the_fermi_level_per_eV_per_atom_of_its_element": {"Rh 4d": 0.43, "Ge 4s": 0.016, "Ge 4p": 0.14}}, "ground_state": {"method": "r²SCAN", "program": "our DFT code", "energy_above_hull_meV_per_atom": 73, "magnetic_order": "none"}, "notes_on_the_results": {"notes": ["Within 1.5 eV of the Fermi level the density of states, per eV and atom and averaged over about 0.1 eV, is highest (1.69) at −1.35 eV. Within 1.5 eV of the Fermi level it is lowest (0.27) at +0.85 eV."]}, "run_times": {"this_property": ["Our DFT code, r²SCAN single point with density of states (10 atoms, 432 k-points, 2,205-point k-mesh for the density of states): 9 s on 16 vCPUs (AMD EPYC)."]}}